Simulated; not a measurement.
{"formula": "Ba2RhPtGa", "space_group": "P4/nmm", "property": "electric field gradients and quadrupole couplings", "method": {"name": "r²SCAN", "program": "dft", "known_error": "These runs use's own PAW data, which differ from the ground state's."}, "notes": ["The gradients are for atoms at rest. Vzz is the tensor's principal value of largest size. A coupling is the size of eQVzz/h, for the isotope's tabulated quadrupole moment Q (Stone, IAEA, INDC(NDS)-0833, 2021). A site's number counts its element's sites in the structure's order.", "Spin–orbit coupling is left out, which can move the gradients at and beside Pt. In our tests it moved some heavy elements' by next to nothing, and Bi's in Bi₂Se₃ by over half.", "We haven't compared a gradient at Pt with measurement, so the known error doesn't cover it."], "caution": "Some of these results are doubtful; see the notes after them.", "structure": {"origin_choice": 2, "cell": {"a": 4.478, "c": 14.696}, "sites": [["Ba", "2c", 0.25, 0.25, 0.1727], ["Ba", "2c", 0.25, 0.25, 0.6021], ["Rh", "2a", 0.75, 0.25, 0], ["Pt", "2c", 0.25, 0.25, 0.3844], ["Ga", "2c", 0.25, 0.25, 0.9255]], "relaxed_in": "r²SCAN", "starting_structure": "a calculated one from the Alexandria database"}, "values": {"sites": {"Ba1": {"Vzz_1e21_V_per_m2": -7.51, "asymmetry": 0.0, "isotope": "137Ba", "quadrupole_coupling_size_MHz": 42.8, "highest_NQR_line_MHz": 21.4}, "Ba2": {"Vzz_1e21_V_per_m2": 6.27, "asymmetry": 0.0, "isotope": "137Ba", "quadrupole_coupling_size_MHz": 35.8, "highest_NQR_line_MHz": 17.9}, "Rh": {"Vzz_1e21_V_per_m2": 6.33, "asymmetry": 0.0}, "Pt": {"Vzz_1e21_V_per_m2": 4.81, "asymmetry": 0.0, "Vzz_axis": "along c (towards a neighbouring Ba)"}, "Ga": {"Vzz_1e21_V_per_m2": 1.67, "asymmetry": 0.0, "isotope": "69Ga", "quadrupole_coupling_size_MHz": 6.89, "highest_NQR_line_MHz": 3.45}}}, "ground_state": {"method": "r²SCAN", "program": "dft", "energy_above_hull_meV_per_atom": 36, "magnetic_order": "none"}, "notes_on_the_results": {"notes": ["By Löwdin's projections in the DFT code, Pt's d orbitals hold 9.27 electrons, and dxy + dx²−y² − (dxz + dyz)/2 − dz² is +0.02, with z along the axis of Vzz. These counts move charge from anions to cations, so they compare only between sites with like neighbours, and to about 0.03 electron. A positive imbalance makes Vzz more positive, but uneven p orbitals, which aren't counted, often outweigh it.", "The gradient at Pt is what is left of large parts that cancel.", "At Ba1, Ba2, Rh and Ga, a coarser mesh of k-points may change the gradient by up to a quarter, or by 0.04 × 10²¹ V/m² where it is small."]}, "run_times": {"this_property": ["r²SCAN single point with electric field gradients (10 atoms, 1,296 k-points): 2.0 min on 4 vCPUs (Intel Xeon).", "r²SCAN single point with electric field gradients on a coarser k-mesh as a check (10 atoms, 588 k-points): 70 s on 4 vCPUs (Intel Xeon).", "r²SCAN single point (10 atoms, 288 k-points): 44 s on 4 vCPUs (AMD EPYC).", "Together these used 16 vCPU-minutes."]}}